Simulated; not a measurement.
{"formula": "CaMg2Bi2", "space_group": "P-3m1", "property": "point defect", "of": {"defect": "Al on Mg's site"}, "method": {"name": "HSE06 supercell at one k-point, with the atoms held where r²SCAN+rVV10 left them after a search in PBEsol, and corrected for its size", "program": "VASP 6.6.1, with our DFT code for the band gap and the permittivities, and pydefect 0.10.1 for the correction", "known_error": "Twenty donors' levels were 0.13 eV from measured ones on average, but the eight deeper than 0.1 eV were 0.3 off and the worst 1.2."}, "notes": ["Charges from +1 to −1 were calculated, in a supercell of 50 atoms whose images lie 11.2 Å apart. There, at one mean-value k-point, away from Γ, VASP relaxed ten defect structures with PBEsol, and then, with r²SCAN+rVV10, the best at each charge that the defect held. A relaxation stops, often at its first step in the second functional, once it is predicted to gain under 4 meV more in the first or 8 meV in the second, and that gain is counted. One that runs out of steps may have up to 50 meV left. The size correction (after Kumagai and Oba) uses a static permittivity of 16.1 to 18.0 by axis.", "The remaining notes are on the crystal's structure and ground state.", "The ground state's two gaps alone don't show whether spin–orbit coupling has inverted the bands.", "Without spin–orbit coupling, the gap in r²SCAN+rVV10 of a compound of Pb, Bi or Po can be far wider than the real one, as it is in PbTe and Bi₂Te₃.", "With spin–orbit coupling a gap in r²SCAN+rVV10 is usually too narrow, unless the bands are inverted, so it needn't be nearer the real one than the gap without."], "caution": "Some of these results are doubtful; see the notes after them.", "structure": {"cell": {"a": 4.735, "c": 7.652}, "sites": [["Ca", "1a", 0, 0, 0], ["Mg", "2d", "1/3", "2/3", 0.3715], ["Bi", "2d", "1/3", "2/3", 0.7591]], "relaxed_in": "r²SCAN+rVV10", "starting_structure": "a measured one from the Crystallography Open Database"}, "values": {"host_band_gap_eV": 1.12, "stable_charges": [1, -1], "further_charges_may_be_stable": true, "transition_levels": [{"charges": "+1/-1", "above_valence_band_eV": 0.9, "below_conduction_band_eV": 0.22}]}, "ground_state": {"method": "r²SCAN+rVV10", "program": "our DFT code", "energy_above_hull_meV_per_atom": 0, "magnetic_order": "none"}, "notes_on_the_results": {"notes": ["VASP then ran HSE06 on three of the defect's structures and on the perfect cell, with the atoms held. Those are the states that were stable in r²SCAN or might become so, and the hybrid hasn't tested any other charge. The valence-band top is the perfect cell's highest level, moved by r²SCAN's step from its k-point to the true top, and the gap of 1.1 eV is HSE06's by our DFT code. These values leave out spin–orbit coupling, which narrows the ground state's gap by 0.58 eV.", "As the Fermi level rises through the gap, the defect's charge goes from +1 to −1. (+1/−1) lies 0.90 eV above the valence-band top and 0.22 eV below the conduction-band bottom. It takes more than one electron at once, but there the charge 0 lies 0.04 eV higher, so near that a negative U isn't shown.", "Counting from the valence-band top, the study from r²SCAN+rVV10's energies, in the same gap, has (+1/0) at 0.91 eV; (0/−1) at 0.94 eV.", "At a charge of +1, it has 4 Bi at 2.81 to 2.84 Å and 3 Mg at 3.36 to 3.39 Å, where Mg had 4 Bi at 2.91 to 2.97 Å and 3 Mg at 3.37 Å. At a charge of −1, it has 5 Mg at 2.92 to 3.35 Å, 3 Bi at 3.03 to 3.10 Å and 1 Ca at 3.60 Å, where Mg had 4 Bi at 2.91 to 2.97 Å and 3 Mg at 3.37 Å (of which 1 Mg is now 4.92 Å away and 1 Bi is now 5.22 Å away), and lies 2.3 Å off the site.", "At a charge of −1 it has moved so far that it is really an interstitial beside a vacancy. Only the nearest neighbours are listed, so longer bonds may be left out."]}, "run_times": {"this_property": ["Our DFT code, r²SCAN single point, 2 runs (5 atoms): 6 s (75 k-points) and 9 s (288 k-points) on 4 vCPUs (Intel Xeon).", "Our DFT code, r²SCAN single point with band energies, 3 runs (5 atoms): from 6 s (75 k-points, bands at 25 k-points) to 10 s (75 k-points, bands at 68 k-points) on 4 vCPUs, summing to 22 s.", "Our DFT code, HSE06 single point (5 atoms, 144 k-points): 21 s on 16 vCPUs (AMD EPYC).", "Our DFT code, r²SCAN DFPT Γ-point phonons, permittivity and Born charges with their ground state (5 atoms, 196 k-points, further k-points of its own for the field's response): 39 s on 16 vCPUs (AMD EPYC).", "pydefect, finite-size charge corrections, 11 runs: 2 to 4 s each on 4 vCPUs, summing to 30 s.", "Its runs, timed or not, include those on the perfect crystal, and the semilocal search for the defect's structures."]}}